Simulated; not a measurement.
{"formula": "SmCoGe", "space_group": "Pnma", "property": "vacancy", "of": {"defect": "Ge vacancy", "charge": 0}, "method": {"name": "r²SCAN supercell, relaxed in a fixed cell", "program": "our DFT code", "known_error": "In 25 pure metals the vacancy's energy was 0.3 eV from the measured one on average and up to 1.1 eV off; no alloy or metallic compound was checked, and of magnetic compounds only two oxides, whose O vacancies were 0.3 and 0.9 eV too high."}, "notes": ["It is in an antiferromagnetic supercell of 48 atoms that repeats every 10.1 Å.", "The 4f electrons of Sm are held in the core, so their moments are left out, and their number can't change beside a vacancy.", "In the compound the chemical potential of Ge is at most its element's, and wherever it is lower, the vacancy costs less by as much.", "The remaining notes are on the crystal's structure and ground state.", "A real form can lie above another if it is made at high pressure or temperature. DFT can also misrank two forms, as r²SCAN puts rutile above anatase, and hcp Co above bcc.", "Sm is calculated as trivalent, with its 4f electrons held in the core, so their moment and levels are left out. Its PAW file is pslibrary's, regenerated with an added f projector that was set by agreement with VASP.", "r²SCAN puts the magnetic metals Cr, Fe and Co too low in energy beside many of their compounds, so one that has been made can seem unstable, most of all where that element is among its competing phases.", "A non-collinear magnetic order, of which none was calculated, may be lower.", "r²SCAN can give a metal moments that are too large, or that the real one lacks, and can choose the wrong order."], "caution": "The crystal's structure or ground state is in some doubt; see the notes after the results.", "structure": {"cell": {"a": 7.238, "b": 4.389, "c": 6.997}, "sites": [["Sm", "4c", 0.026, 0.25, 0.1948], ["Co", "4c", 0.3491, 0.25, 0.929], ["Ge", "4c", 0.1955, 0.25, 0.6053]], "relaxed_in": "r²SCAN", "starting_structure": "a calculated one from the Materials Project"}, "values": {"formation_energy_with_its_atom_put_in_its_element_eV": 3.18, "the_same_with_no_atom_moved_eV": 3.69, "element_as": "Ge (space group Fd-3m)", "change_of_net_moment_without_4f_moments_muB": 0.2}, "ground_state": {"method": "r²SCAN", "program": "our DFT code", "energy_above_hull_meV_per_atom": 59, "magnetic_order_without_4f_moments": "antiferromagnetic"}, "notes_on_the_results": {"notes": ["Relaxing moves the nearest atoms: 4 Co by 0.17 to 0.35 Å outwards.", "A learned potential (PET-OMat) gave DFT its first guess, and found no other low minimum by pushing the atoms around this vacancy. From the undistorted crystal, DFT reached the same energy.", "The remaining notes are on the crystal's structure and ground state.", "Another structure of this formula, one built by analogy with a form of CeCoGe, in space group P4/nmm, lies 47 meV per atom below the crystal."]}, "run_times": {"this_property": ["The learned potential PET-OMat, relaxations of a supercell with a vacancy (47 atoms, 1 defect position): 69 s on 16 vCPUs (AMD EPYC).", "Our DFT code, r²SCAN relaxation in a fixed cell, 3 runs (16 k-points, spin-polarised): from 70 s (48 atoms, 4 steps) to 1.9 min (47 atoms, 6 steps) on 16 vCPUs (AMD EPYC), summing to 4.8 min.", "Our DFT code, r²SCAN single point, 3 runs (spin-polarised): from 58 s (12 atoms, 864 k-points) to 12 min (47 atoms, 6×6×6 k-mesh) on 16 vCPUs (AMD EPYC), summing to 15 min.", "Our DFT code, r²SCAN single point (12 atoms, 64 k-points, spin-polarised): 30 s on 4 vCPUs (AMD EPYC).", "Together these used 5.5 vCPU-hours.", "Its runs, timed or not, include those on the perfect crystal, but not any shared ones behind its element's energy."]}}